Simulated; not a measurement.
{"material": "amorphous SiO₂/largely crystalline HfO₂ with an oxide layer of 75% U and 25% Be", "family": "dipole layers between amorphous silica and largely crystalline hafnia", "design": {"dopant": "Be", "codopant": "U", "share": 75}, "added_cations_1e14_per_cm2": {"Be": 1.81, "U": 5.44}, "method": "Learned potentials made this structure. NEP89 quenched the two films, and PET-MAD relaxed them, and then, with every mass set to 25 u, melted the middle of the stack at 5000 K, held it at 3200 K for 4.5 ps, cooled it to 1400 K in 9 ps and then to 100 K, and relaxed it. r²SCAN at 500 eV (PAW, Γ point, dipole correction) then relaxed it for up to 12 steps, towards 0.12 eV/Å. Atoms tagged 0 stayed where the potentials put them, and those tagged 2 moved as one body. The undoped stacks' and crystalline oxides' values were calculated beforehand in the DFT code, with the same PAW files. A threshold shift is the vacuum step of a blank, which is the same stack with a layer of HfO₂, less this stack's.", "check_against_measurements": "This method missed its check: for six elements, differences between mean shifts were 0.32 V off, where 0.25 was allowed and predicting no change gives 0.44. That supports a large change's direction, and not its size. The other quantities are unchecked. No measured shift was compared for Be. No measured shift was compared for U.", "limits": "There is no silicon channel, gate metal or fixed charge, and the layer was put at the interface by hand. The potentials have no explicit long-range electrostatics. PET-MAD's energies favour large dipoles more than r²SCAN's do, so it probably exaggerates differences between layers. The slab's free faces can set its gap. The melt's height is fixed by an assumed volume for each oxide, which the added thickness mostly repeats.", "note": "This is one small glass. Its step scatters from glass to glass by 0.6 to 1.2 V, depending on the layer, so only the mean of many is a prediction. A state's shares are as the DFT code divides it among the atoms, and another division would give other shares.", "zero_of_the_shifts": "The blank only adds HfO₂ to HfO₂, which should shift nothing, yet its vacuum step lies 0.26 ± 0.05 V from that of the stack with no layer, for an unknown cause. So the zero of these shifts is unsure by about that much, and those from the blank were mostly more negative than the measured ones. This layer's mean shift is negative from the blank and positive from the stack with no layer, so the calculation doesn't show which way it moves a threshold.", "threshold_shift_of_all_cells_V": {"mean": -0.044, "standard_error": 0.062, "cells": 123, "mean_from_the_stack_with_no_layer": 0.228}, "r2SCAN": {"vacuum_step_hafnia_less_silica_eV": -1.482, "slab_gap_eV": 1.029, "highest_filled_state_shares": {"Si": 0.0, "O": 0.92, "Hf": 0.07, "U": 0.0, "Be": 0.0}, "lowest_empty_state_shares": {"Si": 0.0, "O": 0.07, "Hf": 0.0, "U": 0.93, "Be": 0.0}, "threshold_shift_V": -0.601, "largest_force_left_eV_per_angstrom": 0.119, "dopants": {"Be": {"effective_coordination_number": 2.89, "oxygen_bond_angstrom": 1.527, "share_of_its_oxygens_on_Si": 0.8, "share_of_its_oxygens_on_Hf": 0.0}, "U": {"effective_coordination_number": 4.41, "oxygen_bond_angstrom": 2.013, "share_of_its_oxygens_on_Si": 0.27, "share_of_its_oxygens_on_Hf": 0.5}}, "Si_O_Si_bridges": 41, "oxygens_on_one_Si": 14, "O_O_bonds": 0}, "structure_from_the_learned_potentials": {"cell_angstrom": [10.5, 10.5, 30.0], "elements": "Si Si Si O O Si O Si O O O O O Si O Si O Si O O O Si O O Si O O O O O Si Si Si O Si Si O Si O O O O Si O Si O O O O O Si Si O O O Si Si O O O Si O O Si O O O O O O O O Hf O O O Hf O O O O O O O O O O O Hf Hf O O O O Hf O Hf Hf Hf Hf Hf O O O O Hf O Hf O Hf Hf O O O O Hf O O Hf O Hf Hf Hf O O Hf Hf O Hf Hf O O O O Hf O O O O O O O O O O O U O O O Be O U O O Be O O O O O O O O U O O U O U U O", "tags": "1000001001111010101000100000111111001100000110100011111111101111011010001222122122122221111112211121212112121222112111222112211122122121112212211111111111111111111111111111", "positions_angstrom": [[4.542, 6.534, 11.977], [4.351, 6.326, 8.927], [2.448, 8.462, 8.078], [2.838, 4.144, 6.238], [7.627, 9.33, 5.38], [5.653, 1.527, 7.827], [5.111, 0.767, 9.117], [7.677, 0.293, 6.075], [6.146, 0.677, 6.508], [2.626, 9.088, 16.6], [8.609, 6.795, 12.532], [3.902, 6.418, 10.478], [5.667, 0.204, 12.417], [7.079, 5.138, 6.18], [3.566, 10.288, 11.022], [1.261, 4.443, 6.488], [2.281, 4.097, 10.366], [0.442, 7.311, 6.429], [7.59, 0.751, 13.901], [1.574, 8.473, 6.695], [0.241, 3.421, 5.687], [9.214, 2.897, 6.003], [7.977, 4.402, 11.733], [8.537, 1.519, 5.344], [8.112, 7.9, 6.01], [5.745, 7.101, 8.769], [7.882, 7.853, 7.631], [10.353, 6.924, 7.88], [10.203, 3.889, 10.54], [0.078, 10.325, 11.712], [0.134, 7.546, 9.372], [9.331, 10.084, 10.651], [7.664, 5.977, 11.524], [0.576, 6.208, 10.174], [7.291, 6.694, 8.62], [4.309, 4.074, 6.917], [8.14, 2.105, 16.415], [8.561, 7.838, 13.774], [3.362, 9.729, 8.426], [4.557, 2.524, 7.229], [8.149, 4.062, 5.619], [8.451, 0.153, 7.492], [8.473, 1.536, 8.361], [9.56, 8.628, 9.946], [3.6, 0.36, 9.519], [7.405, 5.312, 7.772], [1.45, 8.47, 9.335], [3.285, 7.091, 7.992], [7.002, 2.208, 8.431], [9.685, 7.836, 5.576], [4.168, 0.752, 12.2], [9.425, 3.686, 11.964], [8.045, 6.441, 10.006], [4.011, 5.363, 12.967], [7.944, 9.961, 11.456], [7.111, 10.127, 12.812], [1.294, 9.691, 17.338], [9.186, 0.922, 9.711], [10.267, 8.542, 20.806], [4.376, 4.826, 8.351], [2.572, 2.581, 10.881], [6.13, 6.289, 11.756], [1.479, 2.09, 11.905], [0.886, 4.659, 9.739], [0.984, 4.418, 8.108], [2.632, 1.66, 9.499], [4.025, 2.294, 11.651], [9.368, 2.627, 7.601], [9.402, 2.154, 12.348], [7.318, 6.586, 5.446], [1.026, 5.926, 5.85], [5.529, 4.662, 5.991], [5.855, 0.369, 19.405], [3.8, 6.42, 22.834], [6.288, 1.174, 24.593], [3.8, 9.92, 22.835], [9.722, 1.736, 17.554], [6.33, 6.421, 22.636], [1.083, 6.416, 22.657], [2.511, 4.58, 20.036], [6.287, 4.672, 24.59], [3.488, 1.166, 24.653], [8.857, 4.982, 17.128], [8.727, 8.168, 24.656], [1.042, 4.667, 24.613], [6.287, 8.177, 24.586], [9.057, 2.913, 22.841], [7.564, 5.08, 20.421], [2.941, 10.105, 20.561], [3.863, 3.032, 20.178], [2.456, 8.089, 20.795], [9.761, 8.855, 13.709], [4.112, 5.392, 17.061], [6.329, 9.927, 22.632], [2.339, 6.418, 24.236], [9.182, 0.115, 18.625], [3.689, 6.443, 20.392], [9.219, 4.988, 19.211], [10.175, 1.165, 23.136], [4.299, 7.435, 17.341], [7.58, 9.918, 24.221], [0.416, 5.944, 18.958], [1.084, 9.918, 22.655], [7.103, 9.268, 19.243], [10.166, 4.454, 21.002], [2.339, 2.916, 24.236], [0.114, 8.493, 17.54], [10.172, 4.665, 23.139], [5.222, 6.649, 19.063], [7.58, 6.418, 24.223], [2.339, 9.918, 24.237], [9.056, 9.916, 22.839], [7.91, 8.279, 21.368], [5.85, 0.811, 17.461], [6.332, 2.916, 22.633], [0.583, 2.742, 20.51], [8.712, 2.954, 19.255], [10.101, 1.127, 21.044], [7.58, 2.915, 24.222], [3.487, 8.168, 24.652], [4.918, 4.67, 23.117], [7.208, 3.035, 20.625], [6.773, 7.033, 20.524], [1.084, 2.912, 22.654], [3.803, 2.919, 22.837], [0.92, 7.802, 19.419], [8.739, 9.949, 20.558], [5.009, 7.906, 21.113], [4.917, 8.171, 23.115], [4.92, 1.17, 23.116], [7.158, 8.688, 13.605], [1.043, 8.169, 24.613], [8.726, 4.665, 24.654], [0.673, 0.557, 16.778], [10.173, 8.168, 23.138], [5.456, 2.565, 15.13], [2.297, 1.674, 20.399], [8.729, 6.921, 15.16], [1.044, 1.169, 24.613], [8.73, 1.164, 24.655], [1.789, 8.791, 13.545], [9.057, 6.417, 22.844], [3.486, 4.669, 24.651], [3.299, 3.121, 18.156], [1.088, 5.6, 16.445], [2.727, 6.907, 18.569], [3.514, 9.018, 14.372], [7.38, 1.014, 20.714], [5.098, 9.752, 15.21], [2.888, 4.019, 15.302], [0.429, 9.324, 12.938], [5.737, 2.636, 19.418], [6.554, 1.027, 15.636], [6.294, 5.218, 14.815], [3.379, 0.471, 13.572], [0.182, 1.398, 12.045], [9.964, 4.51, 13.377], [6.329, 7.9, 17.015], [4.577, 1.035, 20.984], [10.419, 3.22, 15.883], [4.248, 9.707, 19.166], [0.536, 3.157, 18.489], [4.838, 4.669, 21.04], [1.63, 9.804, 18.968], [4.555, 4.743, 14.927], [8.038, 9.826, 16.175], [4.299, 7.969, 12.667], [2.155, 4.571, 17.599], [8.348, 6.988, 18.824], [9.55, 4.819, 15.337], [8.199, 8.405, 17.403], [4.021, 7.151, 15.324]]}, "structure_after_r2SCAN": {"cell_angstrom": [10.5, 10.5, 30.0], "elements": "Si Si Si O O Si O Si O O O O O Si O Si O Si O O O Si O O Si O O O O O Si Si Si O Si Si O Si O O O O Si O Si O O O O O Si Si O O O Si Si O O O Si O O Si O O O O O O O O Hf O O O Hf O O O O O O O O O O O Hf Hf O O O O Hf O Hf Hf Hf Hf Hf O O O O Hf O Hf O Hf Hf O O O O Hf O O Hf O Hf Hf Hf O O Hf Hf O Hf Hf O O O O Hf O O O O O O O O O O O U O O O Be O U O O Be O O O O O O O O U O O U O U U O", "tags": "1000001001111010101000100000111111001100000110100011111111101111011010001222122122122221111112211121212112121222112111222112211122122121112212211111111111111111111111111111", "positions_angstrom": [[4.459, 6.455, 11.958], [4.351, 6.326, 8.927], [2.448, 8.462, 8.078], [2.838, 4.144, 6.238], [7.627, 9.33, 5.38], [5.653, 1.527, 7.827], [5.101, 0.788, 9.131], [7.677, 0.293, 6.075], [6.146, 0.677, 6.508], [2.313, 8.912, 16.455], [8.526, 6.754, 12.561], [3.854, 6.364, 10.458], [5.517, 0.203, 12.527], [7.079, 5.138, 6.18], [3.528, 10.25, 10.983], [1.261, 4.443, 6.488], [2.184, 4.07, 10.415], [0.442, 7.311, 6.429], [7.505, 0.652, 13.877], [1.574, 8.473, 6.695], [0.241, 3.421, 5.687], [9.214, 2.897, 6.003], [7.861, 4.388, 11.712], [8.537, 1.519, 5.344], [8.112, 7.9, 6.01], [5.745, 7.101, 8.769], [7.882, 7.853, 7.631], [10.353, 6.924, 7.88], [10.09, 3.888, 10.468], [-0.114, 10.289, 11.777], [0.125, 7.539, 9.372], [9.22, 10.053, 10.633], [7.582, 5.971, 11.515], [0.532, 6.196, 10.182], [7.291, 6.694, 8.62], [4.309, 4.074, 6.917], [7.732, 1.872, 16.371], [8.37, 7.808, 13.782], [3.362, 9.729, 8.426], [4.557, 2.524, 7.229], [8.149, 4.062, 5.619], [8.451, 0.153, 7.492], [8.473, 1.536, 8.361], [9.529, 8.609, 9.948], [3.588, 0.37, 9.5], [7.405, 5.312, 7.772], [1.443, 8.459, 9.333], [3.285, 7.091, 7.992], [7.002, 2.208, 8.431], [9.685, 7.836, 5.576], [4.008, 0.69, 12.215], [9.315, 3.671, 11.882], [8.013, 6.448, 10.024], [3.96, 5.26, 12.933], [7.776, 9.934, 11.365], [6.983, 10.078, 12.749], [0.968, 9.517, 17.173], [9.155, 0.909, 9.722], [9.931, 8.304, 20.618], [4.376, 4.826, 8.351], [2.457, 2.542, 10.887], [6.058, 6.307, 11.77], [1.324, 2.02, 11.848], [0.828, 4.652, 9.726], [0.984, 4.418, 8.108], [2.597, 1.653, 9.496], [3.869, 2.244, 11.725], [9.368, 2.627, 7.601], [9.251, 2.154, 12.301], [7.318, 6.586, 5.446], [1.026, 5.926, 5.85], [5.529, 4.662, 5.991], [5.551, 0.158, 19.21], [3.462, 6.213, 22.641], [5.95, 0.967, 24.4], [3.463, 9.712, 22.643], [9.4, 1.528, 17.391], [5.992, 6.213, 22.444], [0.745, 6.209, 22.464], [2.177, 4.338, 19.785], [5.949, 4.464, 24.398], [3.15, 0.959, 24.461], [8.513, 4.738, 16.949], [8.39, 7.961, 24.464], [0.704, 4.46, 24.421], [5.95, 7.969, 24.394], [8.719, 2.706, 22.649], [7.254, 4.818, 20.276], [2.653, 9.887, 20.356], [3.587, 2.811, 19.992], [2.126, 7.902, 20.622], [9.541, 8.856, 13.798], [3.82, 5.26, 16.92], [5.992, 9.72, 22.44], [2.001, 6.21, 24.044], [8.902, -0.105, 18.446], [3.359, 6.254, 20.248], [8.899, 4.801, 19.046], [9.837, 0.958, 22.944], [4.001, 7.337, 17.262], [7.242, 9.711, 24.028], [0.076, 5.759, 18.774], [0.746, 9.711, 22.463], [6.825, 9.086, 18.999], [9.857, 4.24, 20.806], [2.001, 2.708, 24.044], [-0.186, 8.3, 17.363], [9.834, 4.458, 22.946], [4.9, 6.455, 18.918], [7.242, 6.211, 24.031], [2.001, 9.71, 24.044], [8.719, 9.709, 22.647], [7.542, 8.084, 21.165], [5.472, 0.71, 17.305], [5.994, 2.709, 22.441], [0.285, 2.531, 20.302], [8.506, 2.723, 19.091], [9.78, 0.932, 20.856], [7.242, 2.707, 24.03], [3.15, 7.96, 24.46], [4.581, 4.462, 22.925], [7.01, 2.768, 20.514], [6.448, 6.77, 20.378], [0.746, 2.704, 22.462], [3.465, 2.711, 22.645], [0.603, 7.609, 19.238], [8.443, 9.728, 20.388], [4.682, 7.708, 20.928], [4.58, 7.964, 22.922], [4.582, 0.962, 22.924], [6.97, 8.624, 13.506], [0.705, 7.962, 24.421], [8.388, 4.457, 24.462], [0.364, 0.376, 16.586], [9.835, 7.96, 22.946], [5.189, 2.434, 14.958], [2.006, 1.471, 20.217], [8.457, 6.87, 15.166], [0.706, 0.962, 24.421], [8.392, 0.957, 24.463], [1.532, 8.613, 13.422], [8.72, 6.21, 22.652], [3.148, 4.462, 24.459], [3.095, 2.91, 17.977], [0.715, 5.285, 16.257], [2.397, 6.692, 18.413], [3.247, 8.853, 14.287], [7.072, 0.76, 20.533], [4.857, 9.622, 15.198], [2.699, 3.827, 15.212], [0.196, 9.266, 12.966], [5.499, 2.446, 19.337], [6.238, 0.817, 15.491], [6.148, 5.021, 14.806], [3.141, 0.312, 13.523], [0.021, 1.366, 12.038], [9.881, 4.493, 13.295], [6.042, 7.676, 16.872], [4.268, 0.786, 20.764], [9.929, 2.999, 15.594], [3.968, 9.429, 18.937], [0.309, 2.926, 18.238], [4.449, 4.5, 20.855], [1.324, 9.624, 18.795], [4.396, 4.519, 14.877], [7.716, 9.618, 16.069], [4.12, 7.882, 12.637], [1.898, 4.371, 17.469], [8.002, 6.754, 18.687], [9.228, 4.694, 15.181], [7.898, 8.191, 17.27], [3.776, 7.053, 15.228]]}, "run_times": ["melt and quench of 2 cells with the learned potential PET-MAD, 64 runs (172 atoms): 2,895 to 4,950 s each on 4 vCPUs (AMD EPYC, Intel Xeon).", "r²SCAN relaxation, 128 runs (172 atoms): 465 to 4,455 s each on 16 vCPUs (AMD EPYC, Intel Xeon).", "HSE06 single point, 4 runs (172 atoms): 569 to 924 s each on 16 vCPUs (AMD EPYC)."]}